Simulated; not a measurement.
{"formula": "LiF", "space_group": "Fm-3m", "property": "the optical frequencies, with the atoms that move in each", "method": {"name": "lattice dynamics at Γ, starting from the crystal as relaxed in PBE+D3", "program": "our DFT code", "run_in": "PBE+D3", "as_run": ["Our DFT code calculated the vibrations at Γ by perturbation theory in PBE+D3, for the relaxed crystal."], "in_general": "The harmonic frequencies at the zone centre of the primitive cell are calculated in the ground state's own method and magnetic order, for a metal or an insulator. They leave out the longitudinal shift, anharmonicity and the rest of the zone, so they can't show that a crystal is stable. Against 15 or more crystals' measurements, r²SCAN's and HSE06's highest frequency was typically 2 or 3% off, more if soft. Our DFT code gives the force constants, or VASP the forces on displaced atoms, from which our own scripts take them. The scripts impose the crystal's symmetry and the acoustic sum rule, and find the modes."}, "notes": ["Our DFT code calculated the vibrations at Γ by perturbation theory in PBE+D3, for the relaxed crystal."], "structure": {"cell": {"a": 4}, "sites": [["Li", "4a", 0, 0, 0], ["F", "4b", 0.5, 0.5, 0.5]], "relaxed_in": "PBE+D3", "starting_structure": "a measured one from the Crystallography Open Database"}, "values": {"lowest_optical_vibration_at_Γ_in_cm⁻¹": 309, "highest_vibration_at_Γ_without_the_longitudinal_shift_in_cm⁻¹": 309}, "notes_on_the_results": {"notes": ["Optical vibrations at Γ in cm⁻¹: 309 (×3). Its kinetic energy is 73% Li and 27% F. In a polar crystal these are the transverse frequencies.", "Each element's frequency in cm⁻¹, if one of its atoms moved in every primitive cell, all in step, with the other atoms held, as a root mean square over sites and directions: Li 264 and F 160. That leaves out the forces between an atom and its own copies, the nearest 2.8 Å away, so an atom that moved alone could be far faster. The root mean square of all the frequencies at Γ, with the three acoustic ones as zero, is 218 cm⁻¹."]}, "run_times": {"this_calculation": ["Our DFT code, PBE+D3 DFPT Γ-point phonons with their ground state (2 atoms, 8×8×8 k-mesh): 6 s on 4 vCPUs (Intel Xeon)."]}}